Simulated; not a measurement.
{"material": "amorphous Ca₀.₆Be₀.₄O₁ on GaN", "family": "amorphous insulators on GaN and silicon carbide", "design": {"channel": "GaN", "host": "Ca", "guest": "Be", "share": 0.4, "nitrogen": 0}, "what": "one periodic stack of amorphous Ca₀.₆Be₀.₄O₁ and GaN(0001), with two interfaces", "formula": "Be26Ca39Ga120H18N120O74", "method": "Quenched from the melt with the learned potential PET-MAD, and partly relaxed in r²SCAN with the channel's inner planes held. The barriers use this stack's line-up, HSE06 edges for the channel, and dielectric-dependent PBE0 edges for the vibrating glass. The channel is two mirrored halves, whose backs are capped with hydrogen and face each other across a gap.", "check_against_measurements": {"summary": "Barriers for holes were compared with 18 photoemission values from three groups, mostly of simple oxides on GaN. A change of insulator within one group's values was 0.63 eV off, against 1.03 eV for predicting no change, but among the metal oxides alone it was hardly better than predicting no change. Barriers for electrons failed the same check (1.6 eV off, no better than no change), and oxynitrides, the interface's own dipole and the other properties are unchecked.", "properties": {"barrier for holes": {"bar": "missed, with an error in a change of 0.63 eV, where 0.5 was allowed and predicting no change gives 1.03", "least_change_taken_as_resolved": "0.65 eV"}}, "failed": {"barrier for electrons": "an error in a change of 1.63 eV, against a bar of 0.50 and 1.60 for predicting no change"}}, "known_limit": "Against 12 measured cases on GaN and SiC, ten of this method's conduction edges were within about 0.8 eV, as often high as low. MgO's was about 3 eV too low, and that of an oxide of Al and Ti 1.5 eV too high. So a change in the barrier for electrons between insulators was no better than predicting none.", "caveats": ["By our own rule, a cell is partly crystallised if its cations' strongest Bragg peak is over half a perfect crystal's. Glassy ones have 0.15 to 0.4 of it, and some lie between.", "The hybrid's gaps of these glasses can miss those of real films by about 2 eV either way. Silica's is 9.9 eV against a measured 8.9 (Afanas'ev and Stesmans, 2000), and MgO's barriers on GaN are 2.3 eV for holes and 0.1 for electrons, against a measured 1.2 and 2.8 (Supardan and colleagues, 2019)."], "quench_ps": 13.8, "partly_crystallised": false, "strongest_bragg_peak_of_the_cations": 0.223, "barriers_ev": {"electrons": 1.846, "holes": 0.755}, "r2scan_gap_at_one_k_point_ev": 1.885, "largest_force_left_ev_angstrom": 0.056, "structure_from_learned_potential": {"lattice_angstrom": [[9.567, 5.524, 0.0], [-9.567, 5.524, 0.0], [0.0, 0.0, 49.12]], "sites_fractional": [["Ga", 0.0043, 0.496, 0.5741], ["Ga", 0.1765, 0.8346, 0.574], ["Ga", 0.9973, 0.997, 0.5727], ["Ga", 0.1703, 0.3345, 0.5725], ["Ga", 0.3327, 0.66, 0.5739], ["Ga", 0.3354, 0.1698, 0.5615], ["Ga", 0.5062, 0.502, 0.5725], ["Ga", 0.6707, 0.84, 0.5725], ["Ga", 0.5053, 0.0022, 0.5623], ["Ga", 0.6726, 0.3352, 0.5677], ["Ga", 0.8362, 0.66, 0.5714], ["Ga", 0.8402, 0.1666, 0.5729], ["N", 0.169, 0.6647, 0.5596], ["N", 0.3369, 0.002, 0.5568], ["N", 0.1654, 0.1645, 0.5585], ["N", 0.3382, 0.4982, 0.5586], ["N", 0.4989, 0.8311, 0.5584], ["N", 0.503, 0.3356, 0.5561], ["N", 0.671, 0.671, 0.5591], ["N", 0.8362, 0.0014, 0.5574], ["N", 0.6738, 0.1668, 0.5571], ["N", 0.8429, 0.4993, 0.5571], ["N", 0.0065, 0.833, 0.5601], ["N", 0.0036, 0.3324, 0.5586], ["Ga", 0.1664, 0.6653, 0.5197], ["Ga", 0.3313, 0.9975, 0.5162], ["Ga", 0.1627, 0.1666, 0.5177], ["Ga", 0.3339, 0.4997, 0.5191], ["Ga", 0.4997, 0.8292, 0.5179], ["Ga", 0.5024, 0.3366, 0.5166], ["Ga", 0.6676, 0.6676, 0.5191], ["Ga", 0.8333, 0.0002, 0.5185], ["Ga", 0.6705, 0.1687, 0.517], ["Ga", 0.837, 0.5018, 0.5181], ["Ga", 0.0008, 0.8333, 0.5196], ["Ga", 0.0002, 0.334, 0.5191], ["N", 0.0, 0.5, 0.5053], ["N", 0.1667, 0.8333, 0.5053], ["N", 0.0, 0.0, 0.5053], ["N", 0.1667, 0.3333, 0.5053], ["N", 0.3333, 0.6667, 0.5053], ["N", 0.3333, 0.1667, 0.5053], ["N", 0.5, 0.5, 0.5053], ["N", 0.6667, 0.8333, 0.5053], ["N", 0.5, 0.0, 0.5053], ["N", 0.6667, 0.3333, 0.5053], ["N", 0.8333, 0.6667, 0.5053], ["N", 0.8333, 0.1667, 0.5053], ["Ga", 0.0, 0.5, 0.4655], ["Ga", 0.1667, 0.8333, 0.4655], ["Ga", 0.0, 0.0, 0.4655], ["Ga", 0.1667, 0.3333, 0.4655], ["Ga", 0.3333, 0.6667, 0.4655], ["Ga", 0.3333, 0.1667, 0.4655], ["Ga", 0.5, 0.5, 0.4655], ["Ga", 0.6667, 0.8333, 0.4655], ["Ga", 0.5, 0.0, 0.4655], ["Ga", 0.6667, 0.3333, 0.4655], ["Ga", 0.8333, 0.6667, 0.4655], ["Ga", 0.8333, 0.1667, 0.4655], ["N", 0.1667, 0.6667, 0.4524], ["N", 0.3333, 1.0, 0.4524], ["N", 0.1667, 0.1667, 0.4524], ["N", 0.3333, 0.5, 0.4524], ["N", 0.5, 0.8333, 0.4524], ["N", 0.5, 0.3333, 0.4524], ["N", 0.6667, 0.6667, 0.4524], ["N", 0.8333, 1.0, 0.4524], ["N", 0.6667, 0.1667, 0.4524], ["N", 0.8333, 0.5, 0.4524], ["N", 0.0, 0.8333, 0.4524], ["N", 1.0, 0.3333, 0.4524], ["Ga", 0.1667, 0.6667, 0.4126], ["Ga", 0.3333, 1.0, 0.4126], ["Ga", 0.1667, 0.1667, 0.4126], ["Ga", 0.3333, 0.5, 0.4126], ["Ga", 0.5, 0.8333, 0.4126], ["Ga", 0.5, 0.3333, 0.4126], ["Ga", 0.6667, 0.6667, 0.4126], ["Ga", 0.8333, 1.0, 0.4126], ["Ga", 0.6667, 0.1667, 0.4126], ["Ga", 0.8333, 0.5, 0.4126], ["Ga", 0.0, 0.8333, 0.4126], ["Ga", 1.0, 0.3333, 0.4126], ["N", 0.0, 0.5, 0.3996], ["N", 0.1667, 0.8333, 0.3996], ["N", 0.0, 0.0, 0.3996], ["N", 0.1667, 0.3333, 0.3996], ["N", 0.3333, 0.6667, 0.3996], ["N", 0.3333, 0.1667, 0.3996], ["N", 0.5, 0.5, 0.3996], ["N", 0.6667, 0.8333, 0.3996], ["N", 0.5, 0.0, 0.3996], ["N", 0.6667, 0.3333, 0.3996], ["N", 0.8333, 0.6667, 0.3996], ["N", 0.8333, 0.1667, 0.3996], ["Ga", 0.0, 0.5, 0.3597], ["Ga", 0.1667, 0.8333, 0.3597], ["Ga", 0.0, 0.0, 0.3597], ["Ga", 0.1667, 0.3333, 0.3597], ["Ga", 0.3333, 0.6667, 0.3597], ["Ga", 0.3333, 0.1667, 0.3597], ["Ga", 0.5, 0.5, 0.3597], ["Ga", 0.6667, 0.8333, 0.3597], ["Ga", 0.5, 0.0, 0.3597], ["Ga", 0.6667, 0.3333, 0.3597], ["Ga", 0.8333, 0.6667, 0.3597], ["Ga", 0.8333, 0.1667, 0.3597], ["N", 0.1667, 0.6667, 0.3467], ["N", 0.3333, 1.0, 0.3467], ["N", 0.1667, 0.1667, 0.3467], ["N", 0.3333, 0.5, 0.3467], ["N", 0.5, 0.8333, 0.3467], ["N", 0.5, 0.3333, 0.3467], ["N", 0.6667, 0.6667, 0.3467], ["N", 0.8333, 1.0, 0.3467], ["N", 0.6667, 0.1667, 0.3467], ["N", 0.8333, 0.5, 0.3467], ["N", 0.0, 0.8333, 0.3467], ["N", 1.0, 0.3333, 0.3467], ["H", 0.3333, 1.0, 0.3259], ["H", 0.1667, 0.1667, 0.3259], ["H", 0.3333, 0.5, 0.3259], ["H", 0.5, 0.8333, 0.3259], ["H", 0.6667, 0.6667, 0.3259], ["H", 0.6667, 0.1667, 0.3259], ["H", 0.8333, 0.5, 0.3259], ["H", 0.0, 0.8333, 0.3259], ["H", 1.0, 0.3333, 0.3259], ["Ga", 0.9925, 0.4969, 0.999], ["Ga", 0.1636, 0.834, 0.9977], ["Ga", 0.0039, 0.0051, 0.0], ["Ga", 0.1605, 0.3291, 0.0048], ["Ga", 0.3344, 0.6707, 0.9987], ["Ga", 0.3279, 0.1667, 0.0006], ["Ga", 0.5068, 0.4964, 0.0015], ["Ga", 0.6723, 0.8372, 0.9982], ["Ga", 0.4973, 0.9997, 0.9972], ["Ga", 0.6601, 0.3306, 0.0004], ["Ga", 0.8368, 0.6675, 0.0015], ["Ga", 0.8302, 0.1661, 0.9984], ["N", 0.1641, 0.6654, 0.011], ["N", 0.3299, 0.9988, 0.0121], ["N", 0.1651, 0.1656, 0.0152], ["N", 0.3369, 0.5019, 0.0127], ["N", 0.5026, 0.8341, 0.0116], ["N", 0.496, 0.3288, 0.0144], ["N", 0.6683, 0.668, 0.0121], ["N", 0.8342, 0.0018, 0.0132], ["N", 0.6641, 0.1655, 0.0118], ["N", 0.8292, 0.4978, 0.0141], ["N", 0.9999, 0.8365, 0.013], ["N", 0.9943, 0.3329, 0.0134], ["Ga", 0.1663, 0.6666, 0.0518], ["Ga", 0.3331, 0.9994, 0.052], ["Ga", 0.1666, 0.1654, 0.054], ["Ga", 0.3347, 0.5015, 0.0529], ["Ga", 0.5009, 0.8339, 0.0519], ["Ga", 0.4995, 0.3323, 0.0535], ["Ga", 0.6672, 0.6677, 0.0527], ["Ga", 0.8336, 0.0004, 0.0525], ["Ga", 0.6662, 0.166, 0.052], ["Ga", 0.8328, 0.4993, 0.0532], ["Ga", 0.0008, 0.8344, 0.0527], ["Ga", 0.9977, 0.333, 0.0531], ["N", 0.0, 0.5, 0.0659], ["N", 0.1667, 0.8333, 0.0659], ["N", 0.0, 0.0, 0.0659], ["N", 0.1667, 0.3333, 0.0659], ["N", 0.3333, 0.6667, 0.0659], ["N", 0.3333, 0.1667, 0.0659], ["N", 0.5, 0.5, 0.0659], ["N", 0.6667, 0.8333, 0.0659], ["N", 0.5, 0.0, 0.0659], ["N", 0.6667, 0.3333, 0.0659], ["N", 0.8333, 0.6667, 0.0659], ["N", 0.8333, 0.1667, 0.0659], ["Ga", 0.0, 0.5, 0.1057], ["Ga", 0.1667, 0.8333, 0.1057], ["Ga", 0.0, 0.0, 0.1057], ["Ga", 0.1667, 0.3333, 0.1057], ["Ga", 0.3333, 0.6667, 0.1057], ["Ga", 0.3333, 0.1667, 0.1057], ["Ga", 0.5, 0.5, 0.1057], ["Ga", 0.6667, 0.8333, 0.1057], ["Ga", 0.5, 0.0, 0.1057], ["Ga", 0.6667, 0.3333, 0.1057], ["Ga", 0.8333, 0.6667, 0.1057], ["Ga", 0.8333, 0.1667, 0.1057], ["N", 0.1667, 0.6667, 0.1188], ["N", 0.3333, 1.0, 0.1188], ["N", 0.1667, 0.1667, 0.1188], ["N", 0.3333, 0.5, 0.1188], ["N", 0.5, 0.8333, 0.1188], ["N", 0.5, 0.3333, 0.1188], ["N", 0.6667, 0.6667, 0.1188], ["N", 0.8333, 1.0, 0.1188], ["N", 0.6667, 0.1667, 0.1188], ["N", 0.8333, 0.5, 0.1188], ["N", 0.0, 0.8333, 0.1188], ["N", 1.0, 0.3333, 0.1188], ["Ga", 0.1667, 0.6667, 0.1586], ["Ga", 0.3333, 1.0, 0.1586], ["Ga", 0.1667, 0.1667, 0.1586], ["Ga", 0.3333, 0.5, 0.1586], ["Ga", 0.5, 0.8333, 0.1586], ["Ga", 0.5, 0.3333, 0.1586], ["Ga", 0.6667, 0.6667, 0.1586], ["Ga", 0.8333, 1.0, 0.1586], ["Ga", 0.6667, 0.1667, 0.1586], ["Ga", 0.8333, 0.5, 0.1586], ["Ga", 0.0, 0.8333, 0.1586], ["Ga", 1.0, 0.3333, 0.1586], ["N", 0.0, 0.5, 0.1717], ["N", 0.1667, 0.8333, 0.1717], ["N", 0.0, 0.0, 0.1717], ["N", 0.1667, 0.3333, 0.1717], ["N", 0.3333, 0.6667, 0.1717], ["N", 0.3333, 0.1667, 0.1717], ["N", 0.5, 0.5, 0.1717], ["N", 0.6667, 0.8333, 0.1717], ["N", 0.5, 0.0, 0.1717], ["N", 0.6667, 0.3333, 0.1717], ["N", 0.8333, 0.6667, 0.1717], ["N", 0.8333, 0.1667, 0.1717], ["Ga", 0.0, 0.5, 0.2115], ["Ga", 0.1667, 0.8333, 0.2115], ["Ga", 0.0, 0.0, 0.2115], ["Ga", 0.1667, 0.3333, 0.2115], ["Ga", 0.3333, 0.6667, 0.2115], ["Ga", 0.3333, 0.1667, 0.2115], ["Ga", 0.5, 0.5, 0.2115], ["Ga", 0.6667, 0.8333, 0.2115], ["Ga", 0.5, 0.0, 0.2115], ["Ga", 0.6667, 0.3333, 0.2115], ["Ga", 0.8333, 0.6667, 0.2115], ["Ga", 0.8333, 0.1667, 0.2115], ["N", 0.1667, 0.6667, 0.2245], ["N", 0.3333, 1.0, 0.2245], ["N", 0.1667, 0.1667, 0.2245], ["N", 0.3333, 0.5, 0.2245], ["N", 0.5, 0.8333, 0.2245], ["N", 0.5, 0.3333, 0.2245], ["N", 0.6667, 0.6667, 0.2245], ["N", 0.8333, 1.0, 0.2245], ["N", 0.6667, 0.1667, 0.2245], ["N", 0.8333, 0.5, 0.2245], ["N", 0.0, 0.8333, 0.2245], ["N", 1.0, 0.3333, 0.2245], ["H", 0.3333, 1.0, 0.2453], ["H", 0.1667, 0.1667, 0.2453], ["H", 0.3333, 0.5, 0.2453], ["H", 0.5, 0.8333, 0.2453], ["H", 0.6667, 0.6667, 0.2453], ["H", 0.6667, 0.1667, 0.2453], ["H", 0.8333, 0.5, 0.2453], ["H", 0.0, 0.8333, 0.2453], ["H", 1.0, 0.3333, 0.2453], ["O", 0.9321, 0.4597, 0.9628], ["O", 0.958, 0.6959, 0.8154], ["Be", 0.8588, 0.0155, 0.9589], ["O", 0.2092, 0.0321, 0.8203], ["Ca", 0.9956, 0.9147, 0.7968], ["Be", 0.8553, 0.7051, 0.8345], ["O", 0.9615, 0.7451, 0.917], ["Ca", 0.7123, 0.591, 0.6801], ["O", 0.3182, 0.191, 0.9634], ["Ca", 0.4557, 0.2345, 0.6278], ["Be", 0.6745, 0.4768, 0.6181], ["Be", 0.1979, 0.6772, 0.8972], ["Be", 0.4942, 0.065, 0.7346], ["O", 0.9296, 0.4928, 0.7359], ["O", 0.533, 0.6751, 0.909], ["Be", 0.0087, 0.7544, 0.6842], ["O", 0.3279, 0.8205, 0.9054], ["Ca", 0.3223, 0.0104, 0.9376], ["Ca", 0.2412, 0.299, 0.8195], ["Be", 0.805, 0.4821, 0.96], ["O", 0.4672, 0.373, 0.8697], ["Ca", 0.6164, 0.6353, 0.7988], ["O", 0.4557, 0.283, 0.9202], ["Be", 0.0875, 0.8196, 0.8994], ["Be", 0.8473, 0.5345, 0.718], ["Be", 0.3713, 0.6357, 0.8277], ["O", 0.3234, 0.6536, 0.7294], ["Ca", 0.0124, 0.3363, 0.94], ["O", 0.0734, 0.3275, 0.7105], ["O", 0.3546, 0.6583, 0.6102], ["O", 0.7073, 0.8065, 0.6928], ["O", 0.8482, 0.2738, 0.679], ["Ca", 0.5533, 0.3414, 0.8297], ["Be", 0.2841, 0.8919, 0.8807], ["O", 0.8417, 0.1457, 0.9612], ["O", 0.8407, 0.1636, 0.6101], ["O", 0.9286, 0.4582, 0.846], ["O", 0.3234, 0.2563, 0.6611], ["Be", 0.5462, 0.3837, 0.8978], ["O", 0.1536, 0.7698, 0.6835], ["O", 0.2355, 0.8615, 0.6091], ["O", 0.1889, 0.3495, 0.9675], ["O", 0.5534, 0.1135, 0.646], ["Ca", 0.6829, 0.6516, 0.9363], ["O", 0.928, 0.7478, 0.6588], ["Ca", 0.5163, 0.642, 0.7316], ["Ca", 0.9067, 0.5905, 0.7753], ["Ca", 0.793, 0.2663, 0.724], ["Be", 0.5615, 0.7363, 0.6778], ["O", 0.7222, 0.8627, 0.9609], ["Ca", 0.0741, 0.6943, 0.6362], ["Ca", 0.4996, 0.8275, 0.9357], ["O", 0.0146, 0.4773, 0.6124], ["Ca", 0.7876, 0.3093, 0.6355], ["Ca", 0.6787, 0.0444, 0.6723], ["Be", 0.0871, 0.3958, 0.625], ["O", 0.1393, 0.5187, 0.9019], ["Be", 0.8385, 0.5006, 0.8283], ["O", 0.9681, 0.0111, 0.7023], ["Ca", 0.6819, 0.2061, 0.7896], ["O", 0.6806, 0.8821, 0.609], ["O", 0.3545, 0.9378, 0.7425], ["O", 0.0756, 0.9089, 0.7568], ["O", 0.4772, 0.1172, 0.8126], ["Be", 0.9921, 0.7475, 0.9476], ["Ca", 0.8647, 0.8313, 0.734], ["O", 0.4524, 0.4006, 0.7924], ["O", 0.9129, 0.6886, 0.7095], ["Ca", 0.0924, 0.153, 0.6464], ["O", 0.8968, 0.2339, 0.7638], ["Ca", 0.2918, 0.3853, 0.6958], ["O", 0.6464, 0.3706, 0.9637], ["O", 0.3987, 0.4048, 0.7383], ["O", 0.5222, 0.6819, 0.8351], ["O", 0.1713, 0.3364, 0.6096], ["O", 0.1975, 0.973, 0.8945], ["O", 0.1612, 0.2565, 0.9219], ["O", 0.1167, 0.7311, 0.8774], ["O", 0.8535, 0.973, 0.7687], ["Ca", 0.4558, 0.8783, 0.6259], ["Be", 0.1695, 0.2027, 0.9519], ["O", 0.7484, 0.4195, 0.8025], ["O", 0.7068, 0.0221, 0.7977], ["Ca", 0.5436, 0.2475, 0.683], ["O", 0.1357, 0.8323, 0.9609], ["O", 0.4988, 0.8186, 0.6661], ["O", 0.8509, 0.6448, 0.9638], ["O", 0.6561, 0.4242, 0.6493], ["O", 0.8459, 0.9978, 0.6532], ["O", 0.8544, 0.8387, 0.8376], ["O", 0.4875, 0.5762, 0.6796], ["Be", 0.8275, 0.0222, 0.6201], ["Ca", 0.5986, 0.4092, 0.7529], ["Ca", 0.8132, 0.7942, 0.6291], ["O", 0.5654, 0.0727, 0.7074], ["O", 0.2328, 0.4961, 0.8314], ["Ca", 0.1345, 0.6526, 0.8239], ["O", 0.7353, 0.6363, 0.7598], ["Ca", 0.0713, 0.3809, 0.8623], ["Ca", 0.3653, 0.8292, 0.6991], ["Ca", 0.112, 0.4698, 0.7483], ["O", 0.1994, 0.2304, 0.7738], ["Ca", 0.5367, 0.9214, 0.8344], ["Be", 0.007, 0.3303, 0.6824], ["O", 0.6868, 0.5117, 0.9033], ["O", 0.5724, 0.7701, 0.77], ["O", 0.9689, 0.0004, 0.6091], ["Ca", 0.3237, 0.5002, 0.9174], ["Ca", 0.3076, 0.0721, 0.7744], ["Ca", 0.0386, 0.1462, 0.7392], ["O", 0.4717, 0.474, 0.9627], ["Be", 0.8432, 0.1008, 0.7791], ["Be", 0.4753, 0.3248, 0.9511], ["Be", 0.3445, 0.3522, 0.7675], ["Ca", 0.3678, 0.7765, 0.7704], ["Ca", 0.0584, 0.9825, 0.8567], ["O", 0.4752, 0.9807, 0.961], ["O", 0.6957, 0.4257, 0.7101], ["Ca", 0.3738, 0.5006, 0.6361], ["Ca", 0.8839, 0.554, 0.8847], ["O", 0.1137, 0.2007, 0.8567], ["O", 0.1055, 0.3759, 0.6562], ["O", 0.5604, 0.1925, 0.7532], ["O", 0.6583, 0.3353, 0.6035], ["O", 0.3696, 0.9634, 0.8554], ["Be", 0.3451, 0.0315, 0.8306], ["O", 0.5249, 0.4768, 0.6089], ["O", 0.0173, 0.0525, 0.9629], ["Ca", 0.6087, 0.6241, 0.8703], ["O", 0.3478, 0.6284, 0.962], ["O", 0.7497, 0.5592, 0.8455], ["O", 0.1338, 0.6482, 0.7752], ["Be", 0.3369, 0.4861, 0.9698], ["Ca", 0.1267, 0.7656, 0.7347], ["Be", 0.8515, 0.9382, 0.6823], ["O", 0.8176, 0.6195, 0.6078], ["Ca", 0.2708, 0.2068, 0.8908], ["Be", 0.6947, 0.903, 0.7788], ["O", 0.359, 0.7595, 0.8154]]}, "structure_after_r2scan": {"lattice_angstrom": [[9.567, 5.524, 0.0], [-9.567, 5.524, 0.0], [0.0, 0.0, 49.12]], "sites_fractional": [["Ga", 0.0019, 0.4975, 0.5734], ["Ga", 0.176, 0.8366, 0.5746], ["Ga", 0.9981, 0.9995, 0.5723], ["Ga", 0.1678, 0.3358, 0.5726], ["Ga", 0.3301, 0.6616, 0.5754], ["Ga", 0.3354, 0.1707, 0.562], ["Ga", 0.5022, 0.499, 0.5725], ["Ga", 0.6718, 0.8369, 0.5729], ["Ga", 0.5017, 0.0017, 0.5631], ["Ga", 0.6687, 0.3334, 0.5684], ["Ga", 0.8287, 0.657, 0.5716], ["Ga", 0.8369, 0.1651, 0.573], ["N", 0.1682, 0.6666, 0.5598], ["N", 0.3343, 0.0021, 0.5564], ["N", 0.1658, 0.1671, 0.5585], ["N", 0.3358, 0.5006, 0.5591], ["N", 0.4987, 0.8312, 0.5596], ["N", 0.5022, 0.3358, 0.5558], ["N", 0.6658, 0.6681, 0.5585], ["N", 0.8347, 0.0006, 0.5575], ["N", 0.6712, 0.1659, 0.5573], ["N", 0.8388, 0.498, 0.5574], ["N", 0.003, 0.8315, 0.5607], ["N", 0.0005, 0.3319, 0.5586], ["Ga", 0.1667, 0.6658, 0.5199], ["Ga", 0.3313, 0.9978, 0.5164], ["Ga", 0.163, 0.167, 0.5179], ["Ga", 0.3338, 0.5004, 0.5195], ["Ga", 0.4996, 0.8292, 0.5186], ["Ga", 0.5023, 0.3366, 0.5167], ["Ga", 0.6666, 0.6671, 0.5191], ["Ga", 0.833, 0.0001, 0.5187], ["Ga", 0.6701, 0.1685, 0.5174], ["Ga", 0.8362, 0.5013, 0.5183], ["Ga", 0.0002, 0.8326, 0.52], ["Ga", 0.9997, 0.3337, 0.5192], ["N", 0.0, 0.5, 0.5053], ["N", 0.1667, 0.8333, 0.5053], ["N", 0.0, 0.0, 0.5053], ["N", 0.1667, 0.3333, 0.5053], ["N", 0.3333, 0.6667, 0.5053], ["N", 0.3333, 0.1667, 0.5053], ["N", 0.5, 0.5, 0.5053], ["N", 0.6667, 0.8333, 0.5053], ["N", 0.5, 0.0, 0.5053], ["N", 0.6667, 0.3333, 0.5053], ["N", 0.8333, 0.6667, 0.5053], ["N", 0.8333, 0.1667, 0.5053], ["Ga", 0.0, 0.5, 0.4655], ["Ga", 0.1667, 0.8333, 0.4655], ["Ga", 0.0, 0.0, 0.4655], ["Ga", 0.1667, 0.3333, 0.4655], ["Ga", 0.3333, 0.6667, 0.4655], ["Ga", 0.3333, 0.1667, 0.4655], ["Ga", 0.5, 0.5, 0.4655], ["Ga", 0.6667, 0.8333, 0.4655], ["Ga", 0.5, 0.0, 0.4655], ["Ga", 0.6667, 0.3333, 0.4655], ["Ga", 0.8333, 0.6667, 0.4655], ["Ga", 0.8333, 0.1667, 0.4655], ["N", 0.1667, 0.6667, 0.4524], ["N", 0.3333, 1.0, 0.4524], ["N", 0.1667, 0.1667, 0.4524], ["N", 0.3333, 0.5, 0.4524], ["N", 0.5, 0.8333, 0.4524], ["N", 0.5, 0.3333, 0.4524], ["N", 0.6667, 0.6667, 0.4524], ["N", 0.8333, 1.0, 0.4524], ["N", 0.6667, 0.1667, 0.4524], ["N", 0.8333, 0.5, 0.4524], ["N", 0.0, 0.8333, 0.4524], ["N", 1.0, 0.3333, 0.4524], ["Ga", 0.1667, 0.6667, 0.4126], ["Ga", 0.3333, 1.0, 0.4126], ["Ga", 0.1667, 0.1667, 0.4126], ["Ga", 0.3333, 0.5, 0.4126], ["Ga", 0.5, 0.8333, 0.4126], ["Ga", 0.5, 0.3333, 0.4126], ["Ga", 0.6667, 0.6667, 0.4126], ["Ga", 0.8333, 1.0, 0.4126], ["Ga", 0.6667, 0.1667, 0.4126], ["Ga", 0.8333, 0.5, 0.4126], ["Ga", 0.0, 0.8333, 0.4126], ["Ga", 1.0, 0.3333, 0.4126], ["N", 0.0, 0.5, 0.3996], ["N", 0.1667, 0.8333, 0.3996], ["N", 0.0, 0.0, 0.3996], ["N", 0.1667, 0.3333, 0.3996], ["N", 0.3333, 0.6667, 0.3996], ["N", 0.3333, 0.1667, 0.3996], ["N", 0.5, 0.5, 0.3996], ["N", 0.6667, 0.8333, 0.3996], ["N", 0.5, 0.0, 0.3996], ["N", 0.6667, 0.3333, 0.3996], ["N", 0.8333, 0.6667, 0.3996], ["N", 0.8333, 0.1667, 0.3996], ["Ga", 0.0, 0.5, 0.3597], ["Ga", 0.1667, 0.8333, 0.3597], ["Ga", 0.0, 0.0, 0.3597], ["Ga", 0.1667, 0.3333, 0.3597], ["Ga", 0.3333, 0.6667, 0.3597], ["Ga", 0.3333, 0.1667, 0.3597], ["Ga", 0.5, 0.5, 0.3597], ["Ga", 0.6667, 0.8333, 0.3597], ["Ga", 0.5, 0.0, 0.3597], ["Ga", 0.6667, 0.3333, 0.3597], ["Ga", 0.8333, 0.6667, 0.3597], ["Ga", 0.8333, 0.1667, 0.3597], ["N", 0.1667, 0.6667, 0.3467], ["N", 0.3333, 1.0, 0.3467], ["N", 0.1667, 0.1667, 0.3467], ["N", 0.3333, 0.5, 0.3467], ["N", 0.5, 0.8333, 0.3467], ["N", 0.5, 0.3333, 0.3467], ["N", 0.6667, 0.6667, 0.3467], ["N", 0.8333, 1.0, 0.3467], ["N", 0.6667, 0.1667, 0.3467], ["N", 0.8333, 0.5, 0.3467], ["N", 0.0, 0.8333, 0.3467], ["N", 1.0, 0.3333, 0.3467], ["H", 0.3333, 1.0, 0.3259], ["H", 0.1667, 0.1667, 0.3259], ["H", 0.3333, 0.5, 0.3259], ["H", 0.5, 0.8333, 0.3259], ["H", 0.6667, 0.6667, 0.3259], ["H", 0.6667, 0.1667, 0.3259], ["H", 0.8333, 0.5, 0.3259], ["H", 0.0, 0.8333, 0.3259], ["H", 1.0, 0.3333, 0.3259], ["Ga", 0.9923, 0.4969, 0.9993], ["Ga", 0.163, 0.8337, 0.9981], ["Ga", 0.0048, 0.0063, 0.0], ["Ga", 0.1622, 0.3313, 0.005], ["Ga", 0.3342, 0.6691, 0.9988], ["Ga", 0.3281, 0.1674, 0.0008], ["Ga", 0.5048, 0.4965, 0.0016], ["Ga", 0.6729, 0.8379, 0.9984], ["Ga", 0.4972, 0.9999, 0.9974], ["Ga", 0.6599, 0.3313, 0.0005], ["Ga", 0.8368, 0.668, 0.0015], ["Ga", 0.8306, 0.167, 0.9985], ["N", 0.1644, 0.6654, 0.0111], ["N", 0.3299, 0.9993, 0.0122], ["N", 0.1655, 0.1667, 0.0153], ["N", 0.3372, 0.5029, 0.0135], ["N", 0.5025, 0.8341, 0.0116], ["N", 0.496, 0.3297, 0.0146], ["N", 0.668, 0.6681, 0.0121], ["N", 0.8349, 0.0027, 0.0132], ["N", 0.6643, 0.1661, 0.0118], ["N", 0.8293, 0.4985, 0.0143], ["N", 0.9997, 0.837, 0.0131], ["N", 0.9947, 0.3334, 0.0135], ["Ga", 0.1663, 0.6666, 0.0518], ["Ga", 0.333, 0.9996, 0.052], ["Ga", 0.1665, 0.1656, 0.054], ["Ga", 0.3348, 0.5016, 0.0531], ["Ga", 0.5008, 0.8339, 0.0518], ["Ga", 0.4995, 0.3325, 0.0536], ["Ga", 0.6672, 0.6677, 0.0526], ["Ga", 0.8338, 0.0006, 0.0525], ["Ga", 0.6662, 0.1661, 0.052], ["Ga", 0.8328, 0.4995, 0.0532], ["Ga", 0.0006, 0.8345, 0.0527], ["Ga", 0.9976, 0.3331, 0.053], ["N", 0.0, 0.5, 0.0659], ["N", 0.1667, 0.8333, 0.0659], ["N", 0.0, 0.0, 0.0659], ["N", 0.1667, 0.3333, 0.0659], ["N", 0.3333, 0.6667, 0.0659], ["N", 0.3333, 0.1667, 0.0659], ["N", 0.5, 0.5, 0.0659], ["N", 0.6667, 0.8333, 0.0659], ["N", 0.5, 0.0, 0.0659], ["N", 0.6667, 0.3333, 0.0659], ["N", 0.8333, 0.6667, 0.0659], ["N", 0.8333, 0.1667, 0.0659], ["Ga", 0.0, 0.5, 0.1057], ["Ga", 0.1667, 0.8333, 0.1057], ["Ga", 0.0, 0.0, 0.1057], ["Ga", 0.1667, 0.3333, 0.1057], ["Ga", 0.3333, 0.6667, 0.1057], ["Ga", 0.3333, 0.1667, 0.1057], ["Ga", 0.5, 0.5, 0.1057], ["Ga", 0.6667, 0.8333, 0.1057], ["Ga", 0.5, 0.0, 0.1057], ["Ga", 0.6667, 0.3333, 0.1057], ["Ga", 0.8333, 0.6667, 0.1057], ["Ga", 0.8333, 0.1667, 0.1057], ["N", 0.1667, 0.6667, 0.1188], ["N", 0.3333, 1.0, 0.1188], ["N", 0.1667, 0.1667, 0.1188], ["N", 0.3333, 0.5, 0.1188], ["N", 0.5, 0.8333, 0.1188], ["N", 0.5, 0.3333, 0.1188], ["N", 0.6667, 0.6667, 0.1188], ["N", 0.8333, 1.0, 0.1188], ["N", 0.6667, 0.1667, 0.1188], ["N", 0.8333, 0.5, 0.1188], ["N", 0.0, 0.8333, 0.1188], ["N", 1.0, 0.3333, 0.1188], ["Ga", 0.1667, 0.6667, 0.1586], ["Ga", 0.3333, 1.0, 0.1586], ["Ga", 0.1667, 0.1667, 0.1586], ["Ga", 0.3333, 0.5, 0.1586], ["Ga", 0.5, 0.8333, 0.1586], ["Ga", 0.5, 0.3333, 0.1586], ["Ga", 0.6667, 0.6667, 0.1586], ["Ga", 0.8333, 1.0, 0.1586], ["Ga", 0.6667, 0.1667, 0.1586], ["Ga", 0.8333, 0.5, 0.1586], ["Ga", 0.0, 0.8333, 0.1586], ["Ga", 1.0, 0.3333, 0.1586], ["N", 0.0, 0.5, 0.1717], ["N", 0.1667, 0.8333, 0.1717], ["N", 0.0, 0.0, 0.1717], ["N", 0.1667, 0.3333, 0.1717], ["N", 0.3333, 0.6667, 0.1717], ["N", 0.3333, 0.1667, 0.1717], ["N", 0.5, 0.5, 0.1717], ["N", 0.6667, 0.8333, 0.1717], ["N", 0.5, 0.0, 0.1717], ["N", 0.6667, 0.3333, 0.1717], ["N", 0.8333, 0.6667, 0.1717], ["N", 0.8333, 0.1667, 0.1717], ["Ga", 0.0, 0.5, 0.2115], ["Ga", 0.1667, 0.8333, 0.2115], ["Ga", 0.0, 0.0, 0.2115], ["Ga", 0.1667, 0.3333, 0.2115], ["Ga", 0.3333, 0.6667, 0.2115], ["Ga", 0.3333, 0.1667, 0.2115], ["Ga", 0.5, 0.5, 0.2115], ["Ga", 0.6667, 0.8333, 0.2115], ["Ga", 0.5, 0.0, 0.2115], ["Ga", 0.6667, 0.3333, 0.2115], ["Ga", 0.8333, 0.6667, 0.2115], ["Ga", 0.8333, 0.1667, 0.2115], ["N", 0.1667, 0.6667, 0.2245], ["N", 0.3333, 1.0, 0.2245], ["N", 0.1667, 0.1667, 0.2245], ["N", 0.3333, 0.5, 0.2245], ["N", 0.5, 0.8333, 0.2245], ["N", 0.5, 0.3333, 0.2245], ["N", 0.6667, 0.6667, 0.2245], ["N", 0.8333, 1.0, 0.2245], ["N", 0.6667, 0.1667, 0.2245], ["N", 0.8333, 0.5, 0.2245], ["N", 0.0, 0.8333, 0.2245], ["N", 1.0, 0.3333, 0.2245], ["H", 0.3333, 1.0, 0.2453], ["H", 0.1667, 0.1667, 0.2453], ["H", 0.3333, 0.5, 0.2453], ["H", 0.5, 0.8333, 0.2453], ["H", 0.6667, 0.6667, 0.2453], ["H", 0.6667, 0.1667, 0.2453], ["H", 0.8333, 0.5, 0.2453], ["H", 0.0, 0.8333, 0.2453], ["H", 1.0, 0.3333, 0.2453], ["O", 0.9319, 0.4599, 0.9632], ["O", 0.9693, 0.687, 0.8188], ["Be", 0.8595, 0.0169, 0.9592], ["O", 0.2471, 0.0539, 0.8237], ["Ca", 0.0342, 0.9788, 0.7941], ["Be", 0.8697, 0.7226, 0.8328], ["O", 0.9629, 0.7438, 0.917], ["Ca", 0.7246, 0.591, 0.6795], ["O", 0.3186, 0.1928, 0.9637], ["Ca", 0.4463, 0.2233, 0.6311], ["Be", 0.6561, 0.4676, 0.618], ["Be", 0.1859, 0.6708, 0.8966], ["Be", 0.5175, 0.0728, 0.7384], ["O", 0.9369, 0.507, 0.7385], ["O", 0.5323, 0.6767, 0.9096], ["Be", 0.0265, 0.7442, 0.6834], ["O", 0.3182, 0.8058, 0.9069], ["Ca", 0.3209, 0.0117, 0.9384], ["Ca", 0.2623, 0.3087, 0.8238], ["Be", 0.8048, 0.4822, 0.9601], ["O", 0.4638, 0.375, 0.8699], ["Ca", 0.6319, 0.6418, 0.7996], ["O", 0.4567, 0.2815, 0.9204], ["Be", 0.089, 0.8195, 0.8995], ["Be", 0.8551, 0.5452, 0.7197], ["Be", 0.3808, 0.6427, 0.8295], ["O", 0.3355, 0.6601, 0.731], ["Ca", 0.0105, 0.3379, 0.9396], ["O", 0.0735, 0.3401, 0.7098], ["O", 0.3407, 0.6625, 0.6124], ["O", 0.7266, 0.808, 0.6909], ["O", 0.8448, 0.2856, 0.6797], ["Ca", 0.571, 0.3548, 0.8315], ["Be", 0.2919, 0.891, 0.8823], ["O", 0.842, 0.1469, 0.9613], ["O", 0.8297, 0.1548, 0.6102], ["O", 0.9063, 0.4394, 0.8439], ["O", 0.3122, 0.274, 0.6593], ["Be", 0.5441, 0.3832, 0.898], ["O", 0.1781, 0.7765, 0.6854], ["O", 0.2465, 0.8759, 0.609], ["O", 0.1886, 0.3513, 0.968], ["O", 0.5594, 0.1105, 0.6484], ["Ca", 0.6809, 0.65, 0.9366], ["O", 0.9531, 0.7225, 0.6563], ["Ca", 0.5259, 0.6369, 0.7345], ["Ca", 0.9287, 0.6346, 0.7752], ["Ca", 0.8084, 0.2793, 0.7267], ["Be", 0.5759, 0.7383, 0.6782], ["O", 0.723, 0.8639, 0.9612], ["Ca", 0.13, 0.6962, 0.6388], ["Ca", 0.4989, 0.8284, 0.9361], ["O", 0.0115, 0.4832, 0.6112], ["Ca", 0.7914, 0.317, 0.6348], ["Ca", 0.6945, 0.0507, 0.6743], ["Be", 0.0905, 0.4119, 0.6241], ["O", 0.1199, 0.5107, 0.9007], ["Be", 0.8496, 0.5227, 0.8263], ["O", 0.9774, 0.0244, 0.7025], ["Ca", 0.7285, 0.2419, 0.7949], ["O", 0.6895, 0.8713, 0.6097], ["O", 0.3718, 0.9504, 0.7459], ["O", 0.0534, 0.8711, 0.7599], ["O", 0.514, 0.1313, 0.8178], ["Be", 0.9918, 0.7476, 0.9477], ["Ca", 0.872, 0.836, 0.7331], ["O", 0.454, 0.3917, 0.7933], ["O", 0.9274, 0.6952, 0.7084], ["Ca", 0.0908, 0.1741, 0.6453], ["O", 0.9213, 0.2549, 0.7653], ["Ca", 0.298, 0.3946, 0.6969], ["O", 0.6461, 0.371, 0.964], ["O", 0.3866, 0.3931, 0.7403], ["O", 0.5318, 0.6843, 0.8354], ["O", 0.1674, 0.3446, 0.6096], ["O", 0.2028, 0.9725, 0.8954], ["O", 0.1651, 0.2646, 0.9223], ["O", 0.1158, 0.7331, 0.8766], ["O", 0.8653, 0.9888, 0.7657], ["Ca", 0.4859, 0.8874, 0.6266], ["Be", 0.1705, 0.2075, 0.9521], ["O", 0.7498, 0.4504, 0.8], ["O", 0.7271, 0.0371, 0.7975], ["Ca", 0.5781, 0.2533, 0.6847], ["O", 0.1345, 0.8337, 0.9614], ["O", 0.5141, 0.8242, 0.6673], ["O", 0.8501, 0.6449, 0.9639], ["O", 0.6464, 0.4175, 0.6497], ["O", 0.8563, 0.0025, 0.653], ["O", 0.8819, 0.8625, 0.8304], ["O", 0.4965, 0.5791, 0.6811], ["Be", 0.8304, 0.0176, 0.6199], ["Ca", 0.6097, 0.4111, 0.7557], ["Ca", 0.8551, 0.8055, 0.6301], ["O", 0.5864, 0.0777, 0.7109], ["O", 0.2416, 0.5015, 0.8346], ["Ca", 0.1433, 0.6479, 0.8236], ["O", 0.7248, 0.6387, 0.7566], ["Ca", 0.0577, 0.3697, 0.8611], ["Ca", 0.389, 0.8394, 0.7016], ["Ca", 0.1185, 0.481, 0.7494], ["O", 0.1987, 0.2081, 0.7773], ["Ca", 0.5536, 0.9316, 0.8341], ["Be", 0.0059, 0.3471, 0.6823], ["O", 0.6861, 0.5109, 0.903], ["O", 0.5851, 0.7796, 0.7719], ["O", 0.9786, 0.0124, 0.6087], ["Ca", 0.3168, 0.5101, 0.9149], ["Ca", 0.3601, 0.0923, 0.7808], ["Ca", 0.0528, 0.1643, 0.7381], ["O", 0.4723, 0.4744, 0.9629], ["Be", 0.8568, 0.1135, 0.7778], ["Be", 0.4751, 0.325, 0.9511], ["Be", 0.3403, 0.3372, 0.7696], ["Ca", 0.3792, 0.7797, 0.7718], ["Ca", 0.0742, 0.9802, 0.8553], ["O", 0.4752, 0.9821, 0.9612], ["O", 0.7046, 0.4321, 0.7118], ["Ca", 0.375, 0.4988, 0.6374], ["Ca", 0.882, 0.554, 0.8831], ["O", 0.1138, 0.1962, 0.8572], ["O", 0.1001, 0.3976, 0.6555], ["O", 0.5893, 0.1983, 0.7578], ["O", 0.6445, 0.324, 0.6041], ["O", 0.3929, 0.969, 0.8593], ["Be", 0.3767, 0.0466, 0.8354], ["O", 0.5046, 0.4584, 0.6085], ["O", 0.0183, 0.0548, 0.963], ["Ca", 0.6057, 0.6222, 0.8712], ["O", 0.3478, 0.6281, 0.9619], ["O", 0.7551, 0.5814, 0.8452], ["O", 0.1461, 0.6524, 0.7767], ["Be", 0.3372, 0.4852, 0.9678], ["Ca", 0.1441, 0.774, 0.7348], ["Be", 0.8645, 0.9461, 0.6821], ["O", 0.7873, 0.6122, 0.6072], ["Ca", 0.2684, 0.2057, 0.8918], ["Be", 0.7105, 0.9152, 0.7786], ["O", 0.3686, 0.7659, 0.817]]}, "definitions": "The barrier for holes is the channel's valence edge less the insulator's, and that for electrons is the insulator's conduction edge less the channel's. By our own rule, the glass's valence edge passes over one filled level for every 20 anions, which in oxides usually puts it 0.2 to 0.7 eV under the highest, and with nitrogen can put it further. Its conduction edge passes over up to as many empty levels that are spread over fewer than ten atoms.", "run_times": ["r²SCAN and HSE06 on the channel's crystal (4 atoms): 11 s on 16 vCPUs (Intel Xeon).", "melt, quench and vibrations of the glass with PET-MAD, 6 runs (126 atoms): 2,873 to 4,434 s each on 4 vCPUs (AMD EPYC).", "r²SCAN relaxation of the glass in the DFT code, 6 runs (126 atoms): 297 to 685 s each on 16 vCPUs (Intel Xeon).", "levels of the glass in the DFT code, once with HSE06 and twice with dielectric-dependent PBE0, 6 runs (126 atoms): 255 to 727 s each on 16 vCPUs (Intel Xeon).", "melt and quench of the insulator on the channel with PET-MAD, 10 runs (307 atoms): 1,385 to 1,849 s each on 16 vCPUs (AMD EPYC).", "r²SCAN relaxation of the stack in the DFT code, 10 runs (397 atoms): 502 to 1,401 s each on 16 vCPUs (Intel Xeon)."]}